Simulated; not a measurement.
{"formula": "Ga2S3", "space_group": "Cc", "property": "point defect", "of": {"defect": "interstitial Ga"}, "method": {"name": "DD-RSH-CAM supercell at one k-point, with the atoms held where r²SCAN left them after a search in PBEsol, and corrected for its size", "program": "VASP 6.6.1, with our DFT code for the band gap and the permittivities, and pydefect 0.10.1 for the correction", "known_error": "This sort of defect wasn't checked systematically, but donors' levels deeper than 0.1 eV were 0.4 eV from measured ones on average, and anion vacancies' 0.2 eV."}, "notes": ["Charges from +3 to −3 were calculated, in a supercell of 50 atoms whose images lie 9.7 Å apart. There, at one mean-value k-point, away from Γ, VASP relaxed 18 defect structures with PBEsol, and then, with r²SCAN, the best at each charge that the defect held. A relaxation stops, often at its first step in the second functional, once it is predicted to gain under 4 meV more in the first or 8 meV in the second, and that gain is counted. One that runs out of steps may have up to 50 meV left. The size correction (after Kumagai and Oba) uses a static permittivity of 7.8 to 11.7 by axis.", "Each charge's spin was chosen in PBEsol, at a k-point that splits degenerate levels, so a higher one may be the true one. Only its likeliest places were calculated, so a lower one may have been missed. Only the nearest neighbours are listed, so longer bonds may be left out.", "The remaining notes are on the crystal's structure and ground state.", "The gap in r²SCAN is typically 20 to 30% too narrow, by our tests."], "caution": "Some of these results are doubtful; see the notes after them.", "values": {"host_band_gap_eV": 3.52, "stable_charges": [3, 1, 0, -1, -3], "transition_levels": [{"charges": "+3/+1", "above_valence_band_eV": 1.85, "below_conduction_band_eV": 1.67}, {"charges": "+1/0", "above_valence_band_eV": 2.79, "below_conduction_band_eV": 0.73}, {"charges": "0/-1", "above_valence_band_eV": 2.79, "below_conduction_band_eV": 0.73}, {"charges": "-1/-3", "above_valence_band_eV": 3.39, "below_conduction_band_eV": 0.13}]}, "structure": {"cell": {"a": 11.254, "b": 6.459, "c": 7.059, "beta": 121.07}, "sites": [["Ga", "4a", 0, 0.0663, 0], ["Ga", "4a", 0.159, 0.4024, 0.4902], ["S", "4a", 0.0304, 0.4128, 0.1076], ["S", "4a", 0.202, 0.0894, 0.6343], ["S", "4a", 0.3631, 0.4129, 0.117]], "relaxed_in": "r²SCAN", "starting_structure": "a measured one from the Crystallography Open Database"}, "ground_state": {"method": "r²SCAN", "program": "our DFT code", "energy_above_hull_meV_per_atom": 0, "magnetic_order": "none"}, "notes_on_the_results": {"notes": ["VASP then ran DD-RSH-CAM on seven of the defect's structures and on the perfect cell, with the atoms held. Those are the states that were stable in r²SCAN or might become so, and the hybrid hasn't tested any other charge. The valence-band top is the perfect cell's highest level, moved by r²SCAN's step from its k-point to the true top, and the gap of 3.5 eV is DD-RSH-CAM's by our DFT code. DD-RSH-CAM's share of exact exchange falls from 100% at short range to 18% at long range, which is the inverse of the crystal's electronic permittivity, and is half way between at 0.4 Å.", "As the Fermi level rises through the gap, the defect's charge goes from +3 to +1, then 0, then −1, then −3. (+3/+1) lies 1.85 eV above the valence-band top and 1.67 eV below the conduction-band bottom. It takes more than one electron at once (negative U), and there the charge +2 lies 0.16 eV higher. (+1/0) lies 2.79 eV above the valence-band top and 0.73 eV below the conduction-band bottom. (0/−1) lies 2.79 eV above the valence-band top and 0.73 eV below the conduction-band bottom. (−1/−3) lies 3.39 eV above the valence-band top and 0.13 eV below the conduction-band bottom. It takes more than one electron at once (negative U), and there the charge −2 lies 0.28 eV higher.", "Counting from the valence-band top, the study from r²SCAN's energies, in HSE06's gap of 2.9 eV, has (+3/+1) at 1.39 eV; (+1/0) at 2.25 eV; (0/−1) at 2.37 eV; (−1/−3) at 2.94 eV. That puts (+3/+1) 1.56 eV, (+1/0) 0.70 eV, (0/−1) 0.58 eV and (−1/−3) 0.00 eV below HSE06's conduction-band bottom.", "At a charge of +3, it has 4 S at 2.28 to 2.35 Å. At a charge of +1, it has 3 S at 2.38 to 2.61 Å and 1 Ga at 2.78 Å. At a charge of 0, with one unpaired electron and 55% of the atoms' spin on two Ga and one S, it has 3 S at 2.35 to 2.43 Å and 2 Ga at 2.43 to 2.73 Å, and one S atom has moved 0.9 Å off its site. At a charge of −1, it has 2 S at 2.36 to 2.41 Å and 2 Ga at 2.38 to 2.45 Å, and 2 S atoms have moved 0.9 to 1.0 Å off their sites. At a charge of −3, it has 2 S at 2.32 to 2.35 Å and 3 Ga at 2.45 to 2.64 Å, and one S atom has moved 1.2 Å away from it.", "That near the conduction-band bottom, and at so high a charge, (−1/−3) may not lie in the gap at all, given the error of the correction for the cell's size.", "The charge 0 is stable by only 0.01 eV, which is within this method's error, so it may not be stable at all."]}, "run_times": {"this_property": ["Our DFT code, r²SCAN DFPT permittivity and Born charges with their ground state (10 atoms, 72 k-points, further k-points of its own for the field's response): 23 s on 16 vCPUs (AMD EPYC).", "Our DFT code, RPA@r²SCAN dielectric matrix at one q-point with its ground state (10 atoms, 4 k-points, 917 empty bands, 150 eV screening cutoff): 17 s on 16 vCPUs (AMD EPYC).", "Our DFT code, DD-RSH-CAM single point (10 atoms, 48 k-points): 87 s on 16 vCPUs (Intel Xeon).", "Our DFT code, DD-RSH-CAM's screened stand-in single point with band energies (10 atoms, 48 k-points, bands at 3 k-points): 78 s on 16 vCPUs (AMD EPYC).", "Our DFT code, r²SCAN single point (10 atoms, 48 k-points): 10 s on 4 vCPUs (AMD EPYC).", "Our DFT code, HSE06 single point with band energies (10 atoms, 48 k-points, bands at 3 k-points): 65 s on 16 vCPUs (AMD EPYC).", "Our DFT code, r²SCAN single point with band energies (10 atoms, 100 k-points, bands at 4 k-points): 10 s on 4 vCPUs (AMD EPYC).", "Our DFT code, r²SCAN DFPT Γ-point phonons, permittivity and Born charges with their ground state (10 atoms, 72 k-points, further k-points of its own for the field's response): 42 s on 16 vCPUs (AMD EPYC).", "pydefect, finite-size charge corrections, 28 runs: 2 to 3 s each on 4 vCPUs, summing to 73 s.", "Its runs, timed or not, include those on the perfect crystal, and the semilocal search for the defect's structures."]}}